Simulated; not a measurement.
{"formula": "BaFe2AsP", "space_group": "I4mm", "property": "orbital make-up of the electronic states", "method": {"name": "r²SCAN, with Löwdin's projections of the states", "program": "our DFT code", "known_error": "In our tests on 61 crystals, our DFT code and VASP agreed within 0.05 eV on a centre and 1 point on a share nine times in ten, but another choice of orbitals often changes a share by 10 to 60% of itself, and typically moves a centre by 0.1 eV, or by 0.3 for an early metal's d and 0.7 for a metal's p."}, "notes": ["Our DFT code projects the states on free atoms' orbitals, made orthogonal by Löwdin's method, and our own script averages over energy, so counts and shares are approximate.", "A shell's centre is the mean energy of the middle 80% of its filled states, over all its element's atoms, and its marks are the means around their 10% and 90% points. Its count includes its share of the bonds, so a formally empty shell has one too.", "Energies are from the Fermi level, and states are counted down to −12 eV, or −17 for Ba 5p, As 4s, As 4p and P 3p. A shell may have gaps between its marks, so its centre is a mean and needn't be a level. Weight in a distant band can pull a mark far out, and the centre too.", "Densities of states are of both spins, and are converged to about 5%, except beside narrow peaks and in dips. Those at the Fermi level are averaged over about 0.1 eV, so beside a steep edge they take in its tail.", "The rest of the states lies in shells that aren't named, such as most elements' outer s, or in no orbital, as between the atoms. Most metals' empty p shells aren't projected on, so their neighbours' counts and shares take in part of that weight.", "The empty d shell of Ba is projected on for the shares, and not for the counts.", "The d shell of Ba is wide enough to take in part of the neighbours' states, so its weight at the Fermi level can be too high.", "These states are calculated without spin–orbit coupling, which would split Ba 5p.", "The remaining notes are on the crystal's structure and ground state.", "r²SCAN puts the magnetic metals Cr, Fe and Co too low in energy beside many of their compounds, so one that has been made can seem unstable, most of all where that element is among its competing phases.", "In square sheets of Fe in tetrahedra, r²SCAN gives moments that are too large, and often a gap. Real crystals with such sheets are mostly metals, with smaller moments or, as in FeSe and LiFeAs, no magnetic order.", "r²SCAN can give a metal moments that are too large, or that the real one lacks, and can choose the wrong order."], "caution": "The crystal's structure or ground state is in some doubt; see the notes after the results.", "values": {"filled_shells": {"Ba 5p": {"electrons_per_atom": 6.0, "centre_eV": -14.0, "lower_mark_eV": -14.4, "upper_mark_eV": -13.1}, "Fe 3d": {"electrons_per_atom": 6.7, "centre_eV": -2.86, "lower_mark_eV": -4.7, "upper_mark_eV": -0.7}, "As 4s": {"electrons_per_atom": 1.7, "centre_eV": -11.32, "lower_mark_eV": -12.4, "upper_mark_eV": -8.0}, "As 4p": {"electrons_per_atom": 4.4, "centre_eV": -3.31, "lower_mark_eV": -5.2, "upper_mark_eV": -1.1}, "P 3p": {"electrons_per_atom": 4.3, "centre_eV": -3.58, "lower_mark_eV": -5.3, "upper_mark_eV": -1.2}}, "states_at_the_fermi_level_per_eV_per_atom": 0.1, "mean_states_per_eV_per_atom_in_ranges_from_the_fermi_level": {"−1.5 to 0 eV": 0.68, "−0.3 to 0 eV": 0.15, "0 to 0.3 eV": 0.13, "0 to 1.5 eV": 0.69}, "shares_at_the_fermi_level_percent": {"Fe 3d": 52, "Ba 5d": 18, "As 4p": 9, "P 3p": 9, "As 4s": 1, "the rest": 11}, "states_at_the_fermi_level_per_eV_per_atom_of_its_element": {"Ba 5d": 0.097, "Fe 3d": 0.14, "As 4s": 0.006, "As 4p": 0.047, "P 3p": 0.046}}, "structure": {"cell": {"a": 3.97, "c": 12.964}, "sites": [["Ba", "2a", 0, 0, 0], ["Fe", "4b", 0, 0.5, 0.2421], ["As", "2a", 0, 0, 0.3505], ["P", "2a", 0, 0, 0.6482]], "relaxed_in": "r²SCAN", "starting_structure": "a calculated one from the Open Quantum Materials Database"}, "ground_state": {"method": "r²SCAN", "program": "our DFT code", "energy_above_hull_meV_per_atom": 5, "magnetic_order": "antiferromagnetic"}, "notes_on_the_results": {"notes": ["Within 1.5 eV of the Fermi level the density of states, per eV and atom and averaged over about 0.1 eV, is highest (1.44) at +1.30 eV. Within 1.5 eV of the Fermi level it is lowest (0.10) at +0.05 eV.", "The remaining notes are on the crystal's structure and ground state.", "In its magnetic order, a distortion strains the crystal by up to 2.1%, which is averaged out in the structure that is given."]}, "run_times": {"this_property": ["Our DFT code, r²SCAN single point with density of states, 2 runs (10 atoms, 7×7×7 k-mesh, 2,028-point k-mesh for the density of states, spin-polarised): 2.2 to 2.5 min each on 16 vCPUs (AMD EPYC).", "Of these, the runs added for the analysis of the shells (methods run: r²SCAN) used 36 vCPU-minutes.", "Of these, the runs added for the analysis of the Fermi level (methods run: r²SCAN) used 40 vCPU-minutes.", "A calculation may also rest on runs that weren't added for it."]}}